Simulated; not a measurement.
{"property": "binding of a point defect to a dislocation", "host": "SiC", "host_structure": "zinc-blende", "dislocation": "Lomer edge dislocation", "burgers_vector": "1/2⟨110⟩, 3.08 Å long", "line": "⟨110⟩", "glide_plane": "{001}", "core": "Si core", "form": "5/7 ring (rings as seen along the line)", "defect": "interstitial Na", "series": ["Interstitials at the Lomer edge dislocation (Si core) in 3C-SiC, by defect", "Interstitial Na at the dislocations of 3C-SiC, by dislocation"], "definition": "The defect's energy in the perfect crystal less that at its best place found at the core, each over the same cell without it, so that a positive value means attraction. The defect is defined by the atoms added and removed, and may take any shape. The main value has the Fermi level at the middle of each method's own gap, and on each side the charge that HSE06 makes stable there, among those found. The cores' own bands keep their filling.", "cell": "A periodic cell of 560 atoms, 12.3 Å long along the line, has two straight dislocations of opposite sign. Each lies 15 Å from the nearest other, and the cell was strained to cancel its mean stress, except along the line. The two cores are chemically unlike. One dislocation takes the defect.", "method": "Plane-wave PAW DFT in our DFT code, at 0 K, with no vibrations or spin–orbit coupling. Every run has a cutoff of 330 eV (the middle of its fade, and below the program's default for many elements) and Gaussian smearing of 0.01 eV. r²SCAN relaxed the structures, at its own lattice. The values in HSE06 and a dielectric-dependent r²SCAN hybrid (15.3% exact exchange, which is 1/ε∞ in r²SCAN) are single points on those. Each supercell's energy follows our DFT code's search for lower electronic states, magnetic ones included. The reference is a perfect supercell of 576 atoms with the same length along the line. Forces are under 0.02 eV/Å, at the k-point (¼, ¼, ¼). Charged cells have Kumagai and Oba's correction, with r²SCAN's static permittivity (a mean of 9.8), and the two cells are aligned by the potential at the atoms farthest from the cores. A charge counts only where our own test finds its carriers bound to the defect, and not spread through the cell or along a core. A carrier that only a hybrid's own relaxation would trap is missed.", "search": "At the core the learned potential PET-MAD made 88 relaxations, from unlike hollows and other places and from random leaps. At each charge of the main search another learned potential relaxed 68 starts. In 96 more in all, the interstitial had changed places with a near atom. DFT relaxed 11 structures: the lowest of those, and at other charges its own lowest and some with a bond opened. The perfect crystal was searched likewise, with 6 in DFT.", "known_errors": "This kind of calculation missed its small check against measurements. In Si, r²SCAN binds neutral O 44% and neutral B 90% more strongly than measured, and neutral Au 53% more weakly, though measurements average over sites. A weaker check of sites, mostly against images of nitride alloys, passed with 9 of 10: in eight cases in GaN, AlN and diamond (four from one experiment) r²SCAN puts the solute on the observed side of the core, as its size alone would, and in GaN it picks the dislocation that gathers more Al, but not the one that gathers more Mg. Binding energies in other hosts, and the charge levels, are unchecked. In 15 repeats, a cell with 1.8 times the atoms changed r²SCAN's binding by 0.025 eV (3%) on average, and by up to 0.08 eV (20%) for a charged dopant in GaAs. In 5, a longer line changed it by 0.016 eV (1%) on average. In 29 random cases, two searches from different seeds, one twice as wide and neither with exchanges of atoms, gave main values within 0.05 eV in 25. For a vacancy and an interstitial in SiC they differed by 0.6 and 0.7 eV (19 and 66%). In 6 cases the energy at some charge differed by over 0.1 eV, so the other charges and the levels are less sure. On 67 bindings in 14 semiconductors, r²SCAN in VASP differed by 0.024 eV (2%) on average, and at most by 0.18 eV (43%), for Cu in InP. That leaves out five in which VASP ended in another spin state, and those in which it gave no value. In 58 tests of r²SCAN, PBEsol and RPBE on small cells, these settings gave forces within 0.5% of those at 600 eV with the default cores.", "doubts": ["Some of these results are doubtful; see the notes after them."], "charge": {"at_the_core": 1, "in_the_perfect_crystal": 1}, "binding_energy_eV": {"r²SCAN": 5.06, "HSE06": 4.98, "dielectric-dependent r²SCAN hybrid": 5.09}, "agreement": "All find attraction. They span 0.11 eV, or 2% of their mean size.", "by_charge": {"+3": {"r²SCAN at the core": "leaves holes in a band", "r²SCAN in the perfect crystal": "leaves holes in a band"}, "+1": {"r²SCAN at the core": "4 C + 7 Si at 2.17–2.67 Å, 0.0 μB", "r²SCAN in the perfect crystal": "4 C + 6 Si at 1.99–2.33 Å, 0.0 μB", "binding_eV": {"r²SCAN": 5.06, "HSE06": 4.98}}, "0": {"r²SCAN at the core": "3 C + 3 Si at 2.14–2.60 Å, 1.0 μB, but not stable while the clean core is neutral, so the core itself may hold these carriers", "r²SCAN in the perfect crystal": "leaves electrons in a band"}, "−1": {"r²SCAN at the core": "3 C + 3 Si at 2.14–2.63 Å, 0.0 μB, but not stable while the clean core is neutral, so the core itself may hold these carriers", "r²SCAN in the perfect crystal": "leaves electrons in a band"}, "−3": {"r²SCAN at the core": "leaves electrons in a band", "r²SCAN in the perfect crystal": "not calculated"}}, "charge_levels": {"about": "Transitions between the charges that count, in eV above the perfect crystal's valence edge, so with no shallow, hydrogen-like ones. HSE06 has only the charges that r²SCAN makes stable in or near its gap, at the core or in the crystal. The core's are given only within the window in which the clean core stays neutral, as judged by the clean array's bands and by opening a bond to trap two carriers.", "r²SCAN": {"crystal's_gap": 1.72, "in_the_perfect_crystal": "none found", "window": [0.34, 1.66], "at_the_core": "none found", "binding_eV_with_the_Fermi_level_at_the_window's_ends": [5.06, 5.06]}, "HSE06": {"crystal's_gap": 2.23, "in_the_perfect_crystal": "none found", "window": [0.34, 2.18], "at_the_core": "none found", "binding_eV_with_the_Fermi_level_at_the_window's_ends": [4.98, 4.98]}}, "by_place": {"about": "r²SCAN's binding at each unlike place that it relaxed, with the charge +1 there and in the perfect crystal. ", "columns": ["x from the core's middle (Å)", "y", "the clean site's volume (% over the crystal's)", "nearest atoms", "binding (eV)"], "rows": [[0.0, -0.2, 16.8, "4 C + 7 Si at 2.17–2.67 Å", 5.06], [0.0, -0.7, 17.0, "1 C + 6 Si at 2.18–2.53 Å", 4.43]]}, "structures_in_r²SCAN": {"about": "Of the main states. Atoms are given in Å from the guest, with z along the line, and at the core y normal to {001}. The crystal's nearest neighbours are 1.89 Å apart. An interstitial's clean site is the six nearest atoms of the clean cell. A Löwdin charge depends on its basis, and suits only a comparison of the two places.", "clean_core": {"period_ang": 3.08, "in_6.16_ang_of_line": {"rings_of_3_4_5_or_7_atoms": {"5": 4, "7": 4}, "atoms_without_their_four_usual_neighbours": {"Si bonded to 3 C and 1 Si": 4}}, "shortest_and_longest_bonds_ang": {"Si–C": [1.8, 2.18], "Si–Si": [2.3, 2.3]}, "least_and_greatest_bond_angle_deg": [97, 129]}, "at_the_core": {"ang_from_the_core's_middle": 0.2, "side": "level with its middle", "clean_site's_Voronoi_volume_percent_over_the_crystal's": 16.8, "electron's_potential_energy_at_the_clean_site_over_the_far_atoms'_eV": -0.18, "nearest_atoms": "4 C + 7 Si at 2.17–2.67 Å", "host_atoms_that_moved_over_0.3_bonds": 0, "Lowdin_charge_e": 0.75, "moment_added_to_the_cell_muB": 0.0, "charge_correction_eV": 0.1, "atoms": ["Na 0.00 0.00 0.00", "C 0.00 1.50 -1.57", "C 0.00 1.50 1.57", "C -2.29 -0.67 0.00", "C 2.29 -0.67 0.00", "Si 1.20 -2.17 0.00", "Si -1.20 -2.17 0.00", "Si 2.08 0.41 -1.58", "Si -2.08 0.41 -1.58", "Si 2.08 0.41 1.58", "Si -2.08 0.41 1.58", "Si 0.00 2.67 0.00"]}, "in_the_perfect_crystal": {"nearest_atoms": "4 C + 6 Si at 1.99–2.33 Å", "host_atoms_that_moved_over_0.3_bonds": 0, "Lowdin_charge_e": 0.8, "moment_added_to_the_cell_muB": 0.0, "charge_correction_eV": 0.1, "atoms": ["Na 0.00 0.00 0.00", "C -0.94 0.66 -1.62", "C 1.87 0.67 0.00", "C -0.94 0.66 1.62", "C 0.00 -1.99 0.00", "Si 0.95 1.35 -1.64", "Si 0.95 1.35 1.64", "Si -0.95 -1.34 -1.64", "Si -0.95 -1.34 1.64", "Si 1.90 -1.34 0.00", "Si -1.90 1.34 0.00"]}}, "notes_on_the_results": {"doubts": ["So whatever happens over about 5 Å from a core may owe more to the cell than to a lone dislocation."]}, "run_times": ["r²SCAN relaxation of the host alone in the dipole's cell, with a search for lower electronic states, in our DFT code (560 atoms): 261 s on 16 vCPUs (AMD EPYC).", "a search of a defect's sites and shapes, with the learned potential PET-MAD, 2 runs (560 to 576 atoms): 459 to 837 s each on 16 vCPUs (AMD EPYC).", "r²SCAN relaxation of the defect in the dipole's cell, with a search for lower electronic states, in our DFT code, 11 runs (561 atoms): 20 to 41 s each on one H100.", "relaxations with a learned potential, and not DFT, 12 runs (561 to 577 atoms): 9 to 25 s each on one shared H100.", "r²SCAN relaxation of the host after the guest has left, in the dipole's cell, with a search for lower electronic states, in our DFT code, 2 runs (560 atoms): 22 to 23 s each on one H100.", "HSE06 single point of the defect in the dipole's cell, with a search for lower electronic states, in our DFT code, 2 runs (561 atoms): 29 to 32 s each on one H100.", "HSE06 single point of the host alone in the dipole's cell, with a search for lower electronic states, in our DFT code (560 atoms): 32 s on one H100.", "r²SCAN relaxation of carriers that the clean core traps, in the dipole's cell, with a search for lower electronic states, in our DFT code, 2 runs (560 atoms): 277 to 365 s each on 16 vCPUs (AMD EPYC).", "dielectric-dependent r²SCAN hybrid single point of the defect in the dipole's cell, with a search for lower electronic states, in our DFT code (561 atoms): 50 s on one H100.", "dielectric-dependent r²SCAN hybrid single point of the host alone in the dipole's cell, with a search for lower electronic states, in our DFT code (560 atoms): 39 s on one H200.", "r²SCAN relaxation of the host alone in the perfect supercell, with a search for lower electronic states, in our DFT code (576 atoms): 245 s on 16 vCPUs (AMD EPYC).", "r²SCAN relaxation of the defect in the perfect supercell, with a search for lower electronic states, in our DFT code, 6 runs (577 atoms): 18 to 35 s each on one H100.", "HSE06 single point of the defect in the perfect supercell, with a search for lower electronic states, in our DFT code (577 atoms): 30 s on one H100.", "HSE06 single point of the host alone in the perfect supercell, with a search for lower electronic states, in our DFT code (576 atoms): 29 s on one H200.", "dielectric-dependent r²SCAN hybrid single point of the defect in the perfect supercell, with a search for lower electronic states, in our DFT code (577 atoms): 40 s on one H100.", "dielectric-dependent r²SCAN hybrid single point of the host alone in the perfect supercell, with a search for lower electronic states, in our DFT code (576 atoms): 36 s on one H200."]}